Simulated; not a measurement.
{"formula": "HfO2", "space_group": "P2_1/c", "property": "a dopant's or impurity's charge states, levels and formation energy", "of": {"defect": "Pb on Hf's site"}, "series": ["Guests on Hf's site in HfO2 (P2_1/c)", "Pb on Hf's site in different crystals"], "results": {"r²SCAN": {"method": {"name": "r²SCAN supercell at one k-point, searched from several starting structures in PBEsol, corrected for its size, and set against HSE06's band edges, with the energies of the states that are stable or nearly so from a larger supercell of 144 atoms", "program": "VASP 6.6.1 for the supercells and the alignment of the band edges, and our DFT code for the host's permittivities, gap in HSE06 and competing phases, with our own scripts for the search, the relaxations and the size correction", "known_error": "As it's run here, against 16 measured levels of s and p elements on a site (12 in Si or Ge), this method was 0.09 eV off on average, or 7% of the gap (34% at worst), where guessing mid-gap is 31% off. That passed our mark. It gave no value for 2 more. The tests of the method as it's run here weren't blind: the calculation, and our rules for which values count, were refined after results on those cases had been seen, though nothing was fitted to them. Formation energies were checked only for 8 interstitial 3d metals in Si, and were 0.43 eV (16%) from measured ones on average, and mostly too low.", "formation_energies": "They are VASP's, all lowered by 0.24 eV, which is our DFT code's difference from it on single points at a charge of 0, each with its own elements. That is because VASP's PAW files here are lighter. At a charge of −2 the shifted energy still lies about 0.22 eV below our DFT code's."}, "values": {"host_band_gap_in_HSE06_eV": 5.68, "stable_charges": [0, -2], "further_charges_may_be_stable": true, "transition_levels": [{"charges": "0/-2", "above_valence_band_eV": 3.05, "below_conduction_band_eV": 2.63}], "formation_energy_with_fermi_level_at_valence_band_top_eV": {"0": 1.17, "-1": 4.3, "-2": 7.27}, "formation_energy_with_fermi_level_in_mid_gap_eV": 1.17, "growth_for_these_energies": {"favours_the_defect": "most", "chemical_potentials_from_elements_at_0_K_eV": {"Pb": -1.39, "Hf": -9.21}, "in_equilibrium_with": ["O₂ gas at 1000 K and 1 bar", "solid PbO from the Materials Project"]}}, "bader_charges": {"method": "Bader's partition of r²SCAN's density in our DFT code, on VASP's structures and spins, in units of e. They are usually much smaller than formal charges.", "by_the_cell's_charge": {"+2": {"guest": 2.21, "atom_that_it_replaces": 2.73, "nearest_neighbours": [{"element": "O", "count": 7, "mean_charge": -1.12, "in_the_perfect_crystal": -1.37}]}, "0": {"guest": 2.23, "atom_that_it_replaces": 2.73, "nearest_neighbours": [{"element": "O", "count": 7, "mean_charge": -1.3, "in_the_perfect_crystal": -1.37}]}, "−2": {"guest": 1.43, "atom_that_it_replaces": 2.73, "nearest_neighbours": [{"element": "O", "count": 7, "mean_charge": -1.34, "in_the_perfect_crystal": -1.37}]}}}, "second_code": {"method": "Our DFT code repeated the stable states in r²SCAN as single points on VASP's structures and spins, with its own PAW files and its own energies of the elements. It then searched each for a lower electronic state, with the spin free and the atoms held. The structures, the band edges, any change in a larger supercell and any hydrogen-like estimate are taken from the first calculation, so those aren't checked. For a localised carrier only the closed shell at its structure was repeated, since its energy is taken from that.", "levels_above_valence_band": {"(0/−2)": {"VASP_eV": 3.05, "dft_eV": 3.16, "difference_as_percent_of_the_gap": 1.9}}, "formation_energy_from_the_elements_in_mid_gap": {"VASP_eV": 9.23, "dft_eV": 8.98, "difference_as_percent": -2.6}, "search_by_charge": {"+2": "It found no state more than 0.05 eV lower.", "0": "It found no state more than 0.05 eV lower.", "−2": "It found no state more than 0.05 eV lower."}}, "g0w0": {"method": "Our DFT code ran G₀W₀ from r²SCAN, without spin–orbit coupling, on the host's own cell, with a k-mesh of 3×3×3, and on the defect's closed shells, with the supercell's 72 sites and one k-point. A closed shell's quasiparticle gives the level with the atoms held, and our own code corrects that for the cell's size, taking its charge as a point. VASP's energy of the relaxation that follows is added where an electron leaves, and subtracted where one arrives. A level that takes several electrons at once is the mean of its steps. These levels weren't converged in the cell's size or checked against measurements, and a d or f level can depend strongly on the functional from which G₀W₀ starts.", "host's_gap_eV": 6.11, "levels": {"(0/−2)": {"r²SCAN's_level_as_percent_of_HSE06's_gap": 54, "G₀W₀'s_level_above_its_valence_band_eV": 3.09, "as_percent_of_its_gap": 51, "steps": [{"from_charge": 0, "to_charge": -1, "G₀W₀'s_level_with_the_atoms_held_eV": 4.35, "r²SCAN's_relaxation_energy_eV": 1.07, "change_in_a_larger_supercell_eV": -0.04}, {"from_charge": -2, "to_charge": -1, "G₀W₀'s_level_with_the_atoms_held_eV": 2.21, "r²SCAN's_relaxation_energy_eV": 0.81, "change_in_a_larger_supercell_eV": -0.07}]}}}}, "HSE06": {"method": {"name": "HSE06 supercell at one k-point, with the atoms relaxed from where r²SCAN left them after a search in PBEsol, and corrected for its size, with r²SCAN's changes of energy in a larger supercell of 144 atoms", "program": "Our DFT code, after the semilocal runs in VASP 6.6.1, with our own scripts for the search, the relaxations and the size correction", "known_error": "As it's run here, against 18 measured levels of s and p elements on a site (13 in Si or Ge), this method was 0.08 eV off on average, or 9% of the gap (36% at worst), and mostly too high, where guessing mid-gap is 32% off. That passed our mark. The tests of the method as it's run here weren't blind: the calculation, and our rules for which values count, were refined after results on those cases had been seen, though nothing was fitted to them."}, "values": {"host_band_gap_eV": 5.72, "stable_charges": [0, -2], "further_charges_may_be_stable": true, "transition_levels": [{"charges": "0/-2", "above_valence_band_eV": 3.21, "below_conduction_band_eV": 2.51}]}}, "DD-RSH-CAM": {"method": {"name": "DD-RSH-CAM supercell at one k-point, with the atoms relaxed from where r²SCAN left them after a search in PBEsol, and corrected for its size, with r²SCAN's changes of energy in a larger supercell of 144 atoms", "program": "Our DFT code, after the semilocal runs in VASP 6.6.1, with our own scripts for the search, the relaxations and the size correction", "known_error": "As it's run here, against 16 measured levels of s and p elements on a site (13 in Si or Ge), this method was 0.10 eV off on average, or 10% of the gap (42% at worst), and mostly too high, where guessing mid-gap is 31% off. That passed our mark. It gave no value for 2 more. The tests of the method as it's run here weren't blind: the calculation, and our rules for which values count, were refined after results on those cases had been seen, though nothing was fitted to them."}, "values": {"host_band_gap_eV": 6.84, "stable_charges": [0, -2], "further_charges_may_be_stable": true, "transition_levels": [{"charges": "0/-2", "above_valence_band_eV": 3.96, "below_conduction_band_eV": 2.89}]}}}, "formation_energy_from_the_elements_in_mid_gap": {"about": "The guest comes from its element at 0 K, and any atom that it replaces returns to its own, so no compound limits their chemical potentials. The Fermi level is in the middle of HSE06's gap, and each method has its own lowest charge there. The elements have r²SCAN's structures and magnetic orders in each method, but for weak moments and moves worth under 0.05 eV, and any change that r²SCAN found in a larger supercell is added in each. Unless it's noted otherwise, the r²SCAN and rev-vdW-DF2 values are VASP's, shifted by our DFT code's difference from it on single points in r²SCAN. The HSE06 value comes from the same code and supercells as its levels, with no dispersion forces. The rev-vdW-DF2 value comes from single points in VASP on r²SCAN's structures and spins, at each charge within 0.5 eV of the lowest in r²SCAN. HSE06's and rev-vdW-DF2's formation energies haven't been checked against measurements. HSE06's value rests on elemental Hf, and a hybrid is poorly suited to a metal with partly filled d bands. The shift of VASP's values is 0.24 eV downwards.", "r²SCAN": {"program": "VASP, shifted towards our DFT code", "charge": 0, "energy_eV": 8.98}, "HSE06": {"program": "our DFT code", "charge": 0, "energy_eV": 9.19, "by_charge_with_fermi_level_at_valence_band_top_eV": {"0": 9.19, "−2": 15.61}}, "rev-vdW-DF2": {"program": "VASP, shifted towards our DFT code", "charge": 0, "energy_eV": 8.69}, "agreement": {"on_the_sign": "they agree", "spread_eV": 0.5, "spread_as_percent_of_the_mean_size": 6}}, "explaining_quantities": {"about": "These are for the first supercell, and the charges that came out stable, except those whose energy is only an estimate. Each functional relaxes from the last one's structure, and stops once it's predicted to gain under 8 meV more (16 in r²SCAN, after its first step), so distances may be a few hundredths of an Å off its own minimum, or still the last one's. One k-point can split bonds that should be equal, by as much as 6% for a soft centre in a narrow gap, and so a splitting of that size doesn't show a real distortion. A guest's move off its site may be false too. Orbitals are Kohn–Sham ones at the supercell's one k-point, which misses the band edges, and count from that functional's own valence-band top with no correction for the cell's charge, so they aren't transition levels. The nearest atoms needn't all be bonded.", "host_band_edges_on_r²SCAN's_structure_with_the_mean_potentials_aligned": {"r²SCAN": {"valence_band_top_eV": 0.0, "conduction_band_bottom_eV": 4.55}, "HSE06": {"valence_band_top_eV": -0.7, "conduction_band_bottom_eV": 4.98}}, "host_static_permittivity_in_r²SCAN_principal_values": [14.6, 18.2, 20.1], "r²SCAN": {"moments_and_shares": "within VASP's atomic spheres", "nearest_atoms_of_the_replaced_atom_Å": {"O": [2.04, 2.05, 2.13, 2.14, 2.16, 2.24, 2.25]}, "by_charge": {"+2": {"is_settled": false, "nearest_atoms_Å": {"O": [2.1, 2.1, 2.19, 2.21, 2.22, 2.24, 2.44]}, "guest_off_its_site_Å": 0.2, "largest_move_of_a_host_atom_Å": 1.09, "the_cell's_moment_μB": 0, "highest_filled_orbital": {"eV": -0.08, "percent_on_the_guest": 0}, "lowest_empty_orbital": {"eV": 2.54, "percent_on_the_guest": 37}}, "+1": {"is_settled": false, "nearest_atoms_Å": {"O": [2.11, 2.16, 2.2, 2.21, 2.22, 2.25, 2.33]}, "guest_off_its_site_Å": 0.1, "largest_move_of_a_host_atom_Å": 0.13, "percent_of_the_trapped_carrier_on_the_guest": 0}, "0": {"nearest_atoms_Å": {"O": [2.11, 2.12, 2.18, 2.22, 2.25, 2.29, 2.36]}, "guest_off_its_site_Å": 0.05, "largest_move_of_a_host_atom_Å": 0.11, "the_cell's_moment_μB": 0, "highest_filled_orbital": {"eV": -0.08, "percent_on_the_guest": 0}, "lowest_empty_orbital": {"eV": 2.89, "percent_on_the_guest": 38}}, "-2": {"no_atom_moved_in_this_functional": true, "nearest_atoms_Å": {"O": [2.25, 2.27, 2.39, 2.4, 2.48, 2.51, 2.54]}, "guest_off_its_site_Å": 0.1, "largest_move_of_a_host_atom_Å": 0.31, "the_cell's_moment_μB": 0, "highest_filled_orbital": {"eV": 1.79, "percent_on_the_guest": 34}, "lowest_empty_orbital": {"eV": 4.86, "percent_on_the_guest": 0}}}}, "HSE06": {"moments_and_shares": "Hirshfeld's and Voronoi's, in our DFT code", "nearest_atoms_of_the_replaced_atom_Å": {"O": [2.04, 2.05, 2.13, 2.14, 2.16, 2.24, 2.25]}, "by_charge": {"+2": {"is_settled": false, "nearest_atoms_Å": {"O": [2.08, 2.09, 2.17, 2.19, 2.19, 2.21, 2.42]}, "guest_off_its_site_Å": 0.2, "largest_move_of_a_host_atom_Å": 1.09, "the_cell's_moment_μB": 0, "highest_filled_orbital": {"eV": -0.06, "percent_on_the_guest": 0}, "lowest_empty_orbital": {"eV": 3.88, "percent_on_the_guest": 32}}, "0": {"nearest_atoms_Å": {"O": [2.09, 2.1, 2.16, 2.19, 2.22, 2.27, 2.35]}, "guest_off_its_site_Å": 0.04, "largest_move_of_a_host_atom_Å": 0.09, "the_cell's_moment_μB": 0, "highest_filled_orbital": {"eV": -0.06, "percent_on_the_guest": 0}, "lowest_empty_orbital": {"eV": 4.27, "percent_on_the_guest": 31}}, "-2": {"nearest_atoms_Å": {"O": [2.23, 2.24, 2.39, 2.4, 2.49, 2.53, 2.54]}, "guest_off_its_site_Å": 0.11, "largest_move_of_a_host_atom_Å": 0.31, "the_cell's_moment_μB": 0, "highest_filled_orbital": {"eV": 2.15, "percent_on_the_guest": 31}, "lowest_empty_orbital": {"eV": 6.02, "percent_on_the_guest": 0}}}}, "DD-RSH-CAM": {"moments_and_shares": "Hirshfeld's and Voronoi's, in our DFT code", "nearest_atoms_of_the_replaced_atom_Å": {"O": [2.05, 2.05, 2.13, 2.14, 2.15, 2.24, 2.25]}, "by_charge": {"+2": {"is_settled": false, "nearest_atoms_Å": {"O": [2.07, 2.08, 2.16, 2.17, 2.18, 2.21, 2.42]}, "guest_off_its_site_Å": 0.21, "largest_move_of_a_host_atom_Å": 1.09, "the_cell's_moment_μB": 0, "highest_filled_orbital": {"eV": -0.07, "percent_on_the_guest": 0}, "lowest_empty_orbital": {"eV": 5.08, "percent_on_the_guest": 33}}, "0": {"nearest_atoms_Å": {"O": [2.08, 2.09, 2.15, 2.17, 2.2, 2.27, 2.34]}, "guest_off_its_site_Å": 0.04, "largest_move_of_a_host_atom_Å": 0.08, "the_cell's_moment_μB": 0, "highest_filled_orbital": {"eV": -0.08, "percent_on_the_guest": 0}, "lowest_empty_orbital": {"eV": 5.49, "percent_on_the_guest": 31}}, "-2": {"nearest_atoms_Å": {"O": [2.22, 2.24, 2.39, 2.4, 2.5, 2.53, 2.55]}, "guest_off_its_site_Å": 0.12, "largest_move_of_a_host_atom_Å": 0.32, "the_cell's_moment_μB": 0, "highest_filled_orbital": {"eV": 2.43, "percent_on_the_guest": 34}, "lowest_empty_orbital": {"eV": 7.13, "percent_on_the_guest": 0}}}}}, "structure": {"host": {"relaxed_in": "r²SCAN", "relaxed_by": "our DFT code", "cell": {"a": 5.113, "b": 5.182, "c": 5.295, "beta": 99.47}, "sites": [["Hf", "4e", 0.2237, 0.0419, 0.2917], ["O", "4e", 0.052, 0.7423, 0.5215], ["O", "4e", 0.4299, 0.1661, 0.6561]], "starting_structure": "a measured one from the Crystallography Open Database"}, "defect_in_r²SCAN": {"supercell_vectors_Å": [[5.978, -5.182, -5.23], [5.978, 5.182, -5.23], [3.385, 0.0, 10.441]], "the_16_nearest_atoms_from_the_guest_by_charge_Å": {"+2, not settled": [["O", -0.65, -1.39, -1.43], ["O", 1.89, -0.84, 0.34], ["O", -1.05, -1.43, 1.3], ["O", 1.16, 1.83, 0.41], ["O", -1.47, 1.25, 1.09], ["O", -0.93, 1.25, -1.62], ["O", 1.14, 1.2, 1.8], ["Hf", -2.19, -2.47, -0.37], ["Hf", 2.68, -0.28, 2.24], ["Hf", -1.73, -0.27, -3.04], ["Hf", -2.64, -0.3, 2.29], ["O", -3.35, -0.98, 0.43], ["Hf", -2.13, 2.8, -0.36], ["O", 1.33, -1.64, 2.95], ["Hf", -0.41, 2.44, 2.66], ["O", 2.22, -1.77, -2.28]], "+1, not settled": [["O", 1.86, -0.98, 0.24], ["O", -0.67, -1.43, -1.47], ["O", 0.82, 0.78, 1.89], ["O", 1.28, 1.61, -0.79], ["O", -1.58, 1.22, 0.97], ["O", -1.11, -1.54, 1.21], ["O", -1.1, 1.15, -1.7], ["Hf", 2.53, -0.34, 2.17], ["Hf", -2.23, -2.54, -0.45], ["Hf", -2.64, -0.35, 2.15], ["Hf", -0.4, 2.27, 2.6], ["Hf", -2.2, 2.69, -0.46], ["O", -3.37, -0.99, 0.25], ["Hf", 0.43, 2.3, -2.69], ["Hf", -1.77, -0.35, -3.08], ["O", 1.33, -1.85, 2.85]], "0": [["O", 1.81, -1.05, 0.3], ["O", 1.15, 1.62, -0.75], ["O", -0.72, -1.46, -1.45], ["O", 0.75, 0.7, 1.97], ["O", -1.64, 1.17, 1.0], ["O", -1.15, -1.57, 1.22], ["O", -1.2, 1.11, -1.7], ["Hf", 2.47, -0.41, 2.2], ["Hf", -0.46, 2.21, 2.62], ["Hf", 0.4, 2.2, -2.63], ["Hf", -2.27, -2.57, -0.44], ["Hf", -2.69, -0.4, 2.17], ["Hf", -2.25, 2.64, -0.44], ["O", -3.42, -1.05, 0.27], ["Hf", -1.83, -0.39, -3.07], ["O", 1.27, -1.91, 2.88]], "-2": [["O", 1.96, -1.04, 0.38], ["O", 1.17, 1.79, -0.75], ["O", -0.83, -1.57, -1.6], ["O", 0.77, 0.76, 2.15], ["O", -1.31, -1.65, 1.31], ["O", -1.79, 1.33, 1.15], ["O", -1.3, 1.24, -1.79], ["Hf", 2.44, -0.36, 2.23], ["Hf", -2.29, -2.52, -0.43], ["Hf", 0.4, 2.25, -2.59], ["Hf", -2.69, -0.34, 2.19], ["Hf", -2.23, 2.65, -0.41], ["Hf", -0.48, 2.23, 2.65], ["Hf", -1.83, -0.35, -3.04], ["O", -3.44, -0.97, 0.26], ["O", 2.11, -1.87, -2.32]]}}}, "notes": {"on all the methods": ["Charges from +2 to −2 were calculated, in a supercell of 72 atoms whose images lie 9.5 Å apart. There, at one mean-value k-point, away from Γ, VASP relaxed 72 defect structures with PBEsol, and then, with r²SCAN, the best at each charge that the defect held. A relaxation stops, often at its first step in the second functional, once it is predicted to gain under 4 meV more in the first or 8 meV in the second (16 after its first step), and that gain is counted. One that runs out of steps may have up to 50 meV left. The size correction (after Kumagai and Oba) uses a static permittivity of 15 to 20 by axis. Of the structures in PBEsol, 24 began from random distortions, at charges of +2, 0, −1 and −2, and twelve of these came to no usable end. Where PBEsol left other forms near the best there, the lowest few were relaxed in r²SCAN too. That stage found no clearly lower state that is counted.", "Spin–orbit coupling is left out, and could move a level in the 6p shell of Pb by half an eV or more, though hardly one in its 6s shell.", "An electron that might trap itself beside it wasn't sought.", "This Pb has no valence electron left to give once the defect's charge is 0, so at +2 the further holes are on the host's atoms.", "Only the nearest neighbours are listed, so longer bonds may be left out.", "Every value leaves out spin–orbit coupling, which in r²SCAN hardly changes the host's gap.", "The host was relaxed with its symmetry kept. On a coarser k-mesh that both codes took, VASP's gap with the supercell's PAW files differs from our DFT code's in HSE06 by −0.087 eV (−1.5%), and in DD-RSH-CAM by −0.165 eV (−2.4%). The conduction-band bottom is set by our DFT code's gap, so depths below it from VASP's cells would change by as much against VASP's own.", "DD-RSH-CAM's share of exact exchange comes from the electronic permittivity in r²SCAN, and wasn't made self-consistent. Fitted to the screening in the random-phase approximation on r²SCAN's bands, its inverse range is 1.51 Å⁻¹.", "The search can still miss a lower structure. In 91 settled defects of a random sample, twelve further random starting structures at each charge that they held lowered the least energy at some Fermi level by over 0.1 eV in 11, in r²SCAN's first supercell. The median of those falls was 0.4 eV (17% of the gap), and the largest 1.9 eV. Counting unstable charges too, 27 of 424 states fell by over 0.1 eV. This record's values include no such further random structures.", "To scale any error here, 0.1 eV is 1.8% of this crystal's gap in HSE06. The tests and other runs of ours that the methods' notes cite mostly used earlier builds of the programs."], "on r²SCAN": ["Aligned by the mean electrostatic potential, HSE06's valence-band top lies 0.70 eV below r²SCAN's, and its conduction-band bottom 0.43 eV above r²SCAN's, whose gap is 4.55 eV with the supercell's settings. Unless it is said below, a deep level stays put while those edges move, so its depth changes by that edge's shift.", "With r²SCAN, VASP also relaxed the states that are stable or nearly so in a larger supercell, of 144 atoms whose images lie 12.4 Å apart, and corrected them likewise. That changed their energies by +0.11 eV at +2, +0.01 eV at +1 with the hole trapped, −0.01 eV at 0, −0.05 eV at −1 and −0.12 eV at −2. The results include those changes, while the structures and the relaxation that follows a capture are the first cell's. Any other charge takes the change of the nearest one that was repeated without a trapped carrier. Counting from the valence-band top, the first cell alone gave (+2/+1) unsettled at 0.19 eV; (+1/0) at 0.40 eV; (0/−2) at 3.11 eV. Not all of that is settled.", "The level (0/−2) takes more than one electron at once, but there the charge −1 lies 0.08 eV higher, so near that a negative U isn't shown.", "At a charge of 0, it has 7 O at 2.11 to 2.36 Å, where Hf had 7 O at 2.04 to 2.25 Å. At a charge of +2, it has 7 O at 2.10 to 2.44 Å, where Hf had 7 O at 2.04 to 2.25 Å, and one O atom has moved 1.1 Å off its site, and two O have formed a bond of 1.53 Å. At a charge of −2, it has 7 O at 2.25 to 2.54 Å, where Hf had 7 O at 2.04 to 2.25 Å. At a charge of +1 the defect has the localised hole. 61% of its orbital is on one O, with 18% in all on two more O nearby. The first O's 2 bonds to Hf, of 2.03 to 2.11 Å, lengthen by 0.08 Å, and its bond to Pb, of 2.12 Å, lengthens by 0.09 Å.", "Of that relaxation, 0.31 eV is the correction for the cell's size, mostly for the ions' polarisation beyond it. The motion and its forces are only those within the cell. By the forces that set off that motion, the phonons' mean energy is 65 meV, and so the Huang–Rhys factor is 12. That makes the band 0.54 eV wide at half its height in the cold, and 0.58 eV at 300 K. The two states' parabolas cross 1.5 eV up, which is the classical barrier to capture without light. Any error in HSE06's gap passes into these energies. That isn't among the levels above, since the state at a charge of −1 misses being stable by 0.08 eV where it comes nearest. In that state, with one unpaired electron and 34% of the atoms' spin on one Pb, it has 7 O at 2.19 to 2.45 Å, where Hf had 7 O at 2.04 to 2.25 Å. Stiff modes rule the phonons' mean energy, so the Huang–Rhys factor is a lower bound. The hole is taken from its band's edge, though by this method it first traps itself in this crystal, by 0.40 eV, which would lower the zero-phonon line by as much. In our tests of an earlier version of this method in GaN, emission peaks were 0.15 to 0.9 eV too low, or 4 to 26% of its gap.", "At a charge of +2, some of the holes are in a bond between the host's own O atoms. In r²SCAN the lowest such bond that we found in the perfect crystal, calculated likewise, has its own level (+2/0) 0.30 eV above the valence-band top. The defect's state in r²SCAN lies 0.13 eV higher than it would with such holes in such bonds far away, so they are taken as the host's, and that method counts no charge from +2 up. A hole traps itself beside it by 0.38 eV, and in the perfect crystal by 0.40 eV, so the defect hardly binds it, and the energy and levels at a charge of +1 aren't counted. Whether a charge more positive than 0 is stable isn't known, since that turns on an energy that this method can't give.", "These numbers aren't settled, and are only for information. With the Fermi level at the valence-band top, the formation energy came out at 0.70 eV at a charge of +2 and 0.79 eV at +1. A localised carrier's energy is from an orbital of the distorted cell without it, and moves with its band edge from r²SCAN to HSE06. Counted from the valence-band top, the runs put the level (+2/+1) at 0.08 eV and the level (+1/0) at 0.38 eV.", "O₂ is taken as no richer than at 1000 K and 1 bar, and all else is at 0 K. With the Fermi level less than 2.05 eV below the conduction-band bottom its energy is below zero, so it would form until it had pushed the Fermi level back.", "HSE06 often makes so wide a gap too narrow, by a few tenths of an eV or, in the widest, by over 2 eV, so levels may lie further from one edge or both than is given, and one just inside the true gap may be missed. The edges' error also passes into the formation energies of charged states, and of those with a shallow or localised carrier.", "The chemical potentials rest on energies at 0 K in r²SCAN, by our DFT code, of the elements, the host and any competing phases, each relaxed within its symmetry and searched for lower magnetic states in small cells. Those phases were picked from lists of known and predicted crystals by earlier calculations and learned potentials' estimates, so one may have been missed. Unmeasured cells that seem to be only the host with a little of the guest weren't counted.", "Between the charges +2 and 0 this Pb's Bader charge changes by only 0.02 e, so the carriers that make that difference probably lie mostly on the host's atoms."], "on HSE06": ["Our DFT code then relaxed the perfect cell and six of the defect's structures in HSE06, on the same lattice. The perfect cell's atoms hardly moved. The valence-band top and the gap of 5.72 eV are HSE06's by our DFT code for the crystal's own cell, whose atoms were relaxed likewise, but on a k-mesh and with its symmetry kept. That widened the gap by 0.04 eV.", "The study in r²SCAN has these doubts. At a charge of +2, some of the holes are in a bond between the host's own O atoms. In r²SCAN the lowest such bond that we found in the perfect crystal, calculated likewise, has its own level (+2/0) 0.30 eV above the valence-band top. The defect's state in r²SCAN lies 0.13 eV higher than it would with such holes in such bonds far away, so they are taken as the host's, and that method counts no charge from +2 up. A hole traps itself beside it by 0.38 eV, and in the perfect crystal by 0.40 eV, so the defect hardly binds it, and the energy and levels at a charge of +1 aren't counted. Whether a charge more positive than 0 is stable isn't known, since that turns on an energy that this method can't give. The hybrid started only from its structures, so a level beside a charge of +1 isn't settled here either.", "At a charge of +2, some of the holes are in a bond between the host's own O atoms. In HSE06 the lowest such bond that we found in the perfect crystal, calculated likewise, has its own level (+2/0) 0.48 eV above the valence-band top. The defect's state in HSE06 lies 0.14 eV higher than it would with such holes in such bonds far away, so they are taken as the host's, and that method counts no charge from +2 up. Whether a charge more positive than 0 is stable isn't known.", "At each structure's end our DFT code searched for a lower electronic state, with the net spin free. The atoms were held in that search, so it can miss a state that is lower only once they have moved. For the states that count it found none more than 0.03 eV lower.", "With r²SCAN, VASP also relaxed the states that are stable or nearly so in a larger supercell, of 144 atoms whose images lie 12.4 Å apart, and corrected them likewise. That changed their energies by +0.11 eV at +2, +0.01 eV at +1, −0.01 eV at 0, −0.05 eV at −1 and −0.12 eV at −2. HSE06 wasn't run in that cell, and its energies at those charges are given the same changes. Any other charge takes the change of the nearest one that was repeated without a trapped carrier. Where its own hole is spread and not trapped, that state takes the change of the one without it.", "As the Fermi level rises through the gap, the defect's charge seems to go from +2 to 0, then −2. (+2/0) isn't settled, and came out 0.41 eV above the valence-band top and 5.31 eV below the conduction-band bottom. It takes more than one electron at once (negative U), and there the charge +1 lies 0.25 eV higher. (0/−2) lies 3.21 eV above the valence-band top and 2.51 eV below the conduction-band bottom. It takes more than one electron at once (negative U), and there the charge −1 lies 0.14 eV higher.", "Counting from the valence-band top, the study from r²SCAN's energies, in HSE06's gap of 5.68 eV on r²SCAN's structure, has (+2/+1) unsettled at 0.08 eV; (+1/0) at 0.38 eV; (0/−2) at 3.05 eV. That study's energy at a charge of +1 isn't plain r²SCAN's, whose self-interaction tends to spread a carrier. The trapped hole's energy is taken from its orbital, as calculated in the same structure without that carrier. Not all of that study's levels are settled.", "At a charge of 0, it has 7 O at 2.09 to 2.35 Å, where Hf had 7 O at 2.04 to 2.24 Å. At a charge of +2, it has 7 O at 2.08 to 2.42 Å, where Hf had 7 O at 2.04 to 2.24 Å, and one O atom has moved 1.1 Å off its site, and two O have formed a bond of 1.47 Å. At a charge of −2, it has 7 O at 2.23 to 2.54 Å, where Hf had 7 O at 2.04 to 2.24 Å.", "The defect's own relaxation in HSE06 gained 0.08 eV at +2, 0.05 eV at +1, 0.03 eV at 0, 0.03 eV at −1 and 0.01 eV at −2. With self-interaction taken out, the study in r²SCAN traps a hole 0.38 eV from the valence-band top, at a charge of +1. Methods can differ by half an eV or more on such a carrier, even on one structure.", "The following capture's numbers are only for information, and aren't settled, since one of its two states isn't counted as stable. At a charge of −2 the defect can capture a hole from the valence-band top, which frees 3.07 eV. The atoms then move, by 1.5 amu^½ Å in mass-weighted distance, and give 0.95 eV to phonons, so the emission peaks at 2.12 eV. Of that relaxation, 0.31 eV is the correction for the cell's size, mostly for the ions' polarisation beyond it. The motion and its forces are only those within the cell. By the forces that set off that motion, the phonons' mean energy is 66 meV, and so the Huang–Rhys factor is 14. That makes the band 0.59 eV wide at half its height in the cold, and 0.64 eV at 300 K. The two states' parabolas cross 1.2 eV up, which is the classical barrier to capture without light. Any error in HSE06's gap passes into these energies. This capture is at the level (−1/−2), 3.07 eV above the valence-band top and 2.65 eV below the conduction-band bottom. That isn't among the levels above, since the state at a charge of −1 misses being stable by 0.14 eV where it comes nearest. In that state, with one unpaired electron and 34% of the atoms' spin on one Pb, it has 7 O at 2.15 to 2.45 Å, where Hf had 7 O at 2.04 to 2.24 Å.", "HSE06 often makes so wide a gap too narrow, by a few tenths of an eV or, in the widest, by over 2 eV, so levels may lie further from one edge or both than is given, and one just inside the true gap may be missed."], "on DD-RSH-CAM": ["Our DFT code then relaxed the perfect cell and six of the defect's structures in DD-RSH-CAM, on the same lattice. The perfect cell's atoms moved by up to 0.02 Å, which gained 0.04 eV, and the defect's structures were given the same moves beforehand. The valence-band top and the gap of 6.84 eV are DD-RSH-CAM's by our DFT code for the crystal's own cell, whose atoms were relaxed likewise, but on a k-mesh and with its symmetry kept. That widened the gap by 0.09 eV. DD-RSH-CAM's share of exact exchange falls from 100% at short range to 22% at long range, which is the inverse of the crystal's electronic permittivity, and is half way between at 0.3 Å. Where a band edge is made of d levels whose shell isn't full, DD-RSH-CAM's gap can be far too wide: by 1 to 3 eV in the monoxides from MnO to NiO (Liu et al., 2020, J. Phys.: Condens. Matter 32, 015502). In our tests it is 0.7 eV too wide in TiO₂, whose shell is empty, and in LiCoO₂, whose cobalt has no moment, it is 6.5 eV where HSE06 gives 4.2.", "The study in r²SCAN has these doubts. At a charge of +2, some of the holes are in a bond between the host's own O atoms. In r²SCAN the lowest such bond that we found in the perfect crystal, calculated likewise, has its own level (+2/0) 0.30 eV above the valence-band top. The defect's state in r²SCAN lies 0.13 eV higher than it would with such holes in such bonds far away, so they are taken as the host's, and that method counts no charge from +2 up. A hole traps itself beside it by 0.38 eV, and in the perfect crystal by 0.40 eV, so the defect hardly binds it, and the energy and levels at a charge of +1 aren't counted. Whether a charge more positive than 0 is stable isn't known, since that turns on an energy that this method can't give. The hybrid started only from its structures, so a level beside a charge of +1 isn't settled here either.", "At a charge of +2, some of the holes are in a bond between the host's own O atoms. In DD-RSH-CAM the lowest such bond that we found in the perfect crystal, calculated likewise, has its own level (+2/0) 1.22 eV above the valence-band top. The defect's state in DD-RSH-CAM lies 0.15 eV higher than it would with such holes in such bonds far away, so they are taken as the host's, and that method counts no charge from +2 up. Whether a charge more positive than 0 is stable isn't known.", "At each structure's end our DFT code searched for a lower electronic state, with the net spin free. The atoms were held in that search, so it can miss a state that is lower only once they have moved. For the states that count it found none more than 0.03 eV lower.", "With r²SCAN, VASP also relaxed the states that are stable or nearly so in a larger supercell, of 144 atoms whose images lie 12.4 Å apart, and corrected them likewise. That changed their energies by +0.11 eV at +2, +0.01 eV at +1, −0.01 eV at 0, −0.05 eV at −1 and −0.12 eV at −2. DD-RSH-CAM wasn't run in that cell, and its energies at those charges are given the same changes. Any other charge takes the change of the nearest one that was repeated without a trapped carrier. Where its own hole is spread and not trapped, that state takes the change of the one without it.", "As the Fermi level rises through the gap, the defect's charge seems to go from +2 to 0, then −2. (+2/0) isn't settled, and came out 1.14 eV above the valence-band top and 5.70 eV below the conduction-band bottom. It takes more than one electron at once, but there the charge +1 lies 0.10 eV higher, so near that a negative U isn't shown. (0/−2) lies 3.96 eV above the valence-band top and 2.89 eV below the conduction-band bottom. It takes more than one electron at once (negative U), and there the charge −1 lies 0.17 eV higher.", "Counting from the valence-band top, the study from r²SCAN's energies, in HSE06's gap of 5.7 eV, has (+2/+1) unsettled at 0.08 eV; (+1/0) at 0.38 eV; (0/−2) at 3.05 eV. That puts (+1/0) 5.30 eV and (0/−2) 2.63 eV below HSE06's conduction-band bottom. That study's energy at a charge of +1 isn't plain r²SCAN's, whose self-interaction tends to spread a carrier. The trapped hole's energy is taken from its orbital, as calculated in the same structure without that carrier. Not all of that study's levels are settled.", "At a charge of 0, it has 7 O at 2.08 to 2.34 Å, where Hf had 7 O at 2.04 to 2.25 Å. At a charge of +2, it has 7 O at 2.07 to 2.42 Å, where Hf had 7 O at 2.04 to 2.25 Å, and one O atom has moved 1.1 Å off its site, and two O have formed a bond of 1.45 Å. At a charge of −2, it has 7 O at 2.22 to 2.55 Å, where Hf had 7 O at 2.04 to 2.25 Å.", "The defect's own relaxation in DD-RSH-CAM gained 0.13 eV at +2, 0.13 eV at +1, 0.05 eV at 0, 0.04 eV at −1 and 0.01 eV at −2. With self-interaction taken out, the study in r²SCAN traps a hole 0.38 eV from the valence-band top, at a charge of +1. Methods can differ by half an eV or more on such a carrier, even on one structure.", "The following capture's numbers are only for information, and aren't settled, since one of its two states isn't counted as stable. At a charge of −2 the defect can capture a hole from the valence-band top, which frees 3.79 eV. The atoms then move, by 1.6 amu^½ Å in mass-weighted distance, and give 1.04 eV to phonons, so the emission peaks at 2.75 eV. Of that relaxation, 0.31 eV is the correction for the cell's size, mostly for the ions' polarisation beyond it. The motion and its forces are only those within the cell. By the forces that set off that motion, the phonons' mean energy is 68 meV, and so the Huang–Rhys factor is 15. That makes the band 0.62 eV wide at half its height in the cold, and 0.67 eV at 300 K. The two states' parabolas cross 1.8 eV up, which is the classical barrier to capture without light. Any error in DD-RSH-CAM's gap passes into these energies. This capture is at the level (−1/−2), 3.79 eV above the valence-band top and 3.05 eV below the conduction-band bottom. That isn't among the levels above, since the state at a charge of −1 misses being stable by 0.17 eV where it comes nearest. In that state, with one unpaired electron and 34% of the atoms' spin on one Pb, it has 7 O at 2.15 to 2.46 Å, where Hf had 7 O at 2.04 to 2.25 Å."]}, "run_times": ["HSE06 single point, with a search for lower states, in our DFT code (72 atoms): 380 s on 8 vCPUs (AMD EPYC).", "HSE06 relaxation, with a search for lower states, in our DFT code, 7 runs (72 atoms): 234 to 1,652 s each on 8 vCPUs (AMD EPYC, Intel Xeon).", "HSE06 band edges of the host in our DFT code (12 atoms): 18 s on 16 vCPUs (AMD EPYC).", "HSE06 relaxation of the host's own cell in our DFT code (12 atoms): 77 s on 8 vCPUs (AMD EPYC).", "HSE06 band edges of the host in our DFT code (12 atoms): 34 s on 8 vCPUs (AMD EPYC).", "DD-RSH-CAM single point, with a search for lower states, in our DFT code (72 atoms): 658 s on 8 vCPUs (AMD EPYC).", "DD-RSH-CAM relaxation, with a search for lower states, in our DFT code, 7 runs (72 atoms): 457 to 3,751 s each on 8 vCPUs (AMD EPYC, Intel Xeon).", "DD-RSH-CAM band edges of the host in our DFT code (12 atoms): 44 s on 16 vCPUs (AMD EPYC).", "DD-RSH-CAM relaxation of the host's own cell in our DFT code (12 atoms): 110 s on 8 vCPUs (AMD EPYC).", "DD-RSH-CAM band edges of the host in our DFT code (12 atoms): 155 s on 8 vCPUs (Intel Xeon).", "HSE06 single point, with a search for lower states, in our DFT code (72 atoms): 22 s on one H200.", "DD-RSH-CAM single point, with a search for lower states, in our DFT code (72 atoms): 36 s on one H200.", "HSE06 single point of a reference in our DFT code, 2 runs (1 to 2 atoms): 18 to 61 s each on 8 vCPUs (AMD EPYC).", "r²SCAN single point, with a search for lower states, in our DFT code, 5 runs (72 atoms): 57 to 91 s each on 8 vCPUs (AMD EPYC, Intel Xeon).", "r²SCAN single point of a reference in our DFT code, 2 runs (1 to 2 atoms): 4 to 7 s each on 8 vCPUs (AMD EPYC).", "G₀W₀ of the host in our DFT code (12 atoms): 7 s on 32 vCPUs (AMD EPYC).", "G₀W₀ of a doped supercell in our DFT code, 2 runs (72 atoms): 84 to 86 s each on 16 vCPUs (AMD EPYC)."]}